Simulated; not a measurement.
{"title": "A matched pair for the selective deposition of Ru: Ru(EtCp)₂, with SiH₃(nBu) as the inhibitor, on Ru(0001) and on Si₃N₄", "precursor": "Ru(EtCp)₂ [bis(ethylcyclopentadienyl)ruthenium]", "inhibitor": "SiH₃(nBu) [butylsilane]", "series": ["Selective deposition: Ru(EtCp)₂ [bis(ethylcyclopentadienyl)ruthenium], after each inhibitor, on two surfaces. The first is bare Ru(0001), and the second is amorphous Si₃N₄ with 4.3 NH₂ and 4.3 NH per nm²"], "method": "Plane-wave PAW DFT, on periodic slabs. Learned potentials quenched any glass and proposed the poses and paths, and r²SCAN+rVV10 refined the lowest, so it gives the structures, bond lengths and charges. The other functionals' energies are single points on those structures, with hybrids only where the slab has a gap. A lower pose or path may exist, and only a few sorts of first reaction were searched. On a layer those were up to three sorts at what is left of the surface, and one attack on the inhibitor.", "known_errors": "Such calculations failed our test of whether they predict a measured selectivity. A kinetic rule, which we fixed beforehand, turned their energies into a call of growth on one surface, on the other, or with no selectivity. It was right for 22 of 50 published cases (44%), where always saying “no selectivity” is right for 25. Of the 25 selective cases it got 6 and had 3 backwards, and it called 9 of the other 25 selective. Where all the functionals agreed it was right for 19 of 38. On 24 further cases it got 11, as does that same guess. This tests the slabs, the energies and that rule together, and says nothing of any one energy's accuracy. The simpler comparisons of rates that are given here weren't tested themselves, and neither they nor the methods' agreement should be read as a forecast of whether or where a film grows. Each surface is one small, ideal patch, which is taken to stay as it is. A rate is that of the most reactive site that was found, however scarce, so a face with few such sites can seem as reactive as one with many. Steps, grain boundaries, dirt, later reactions, the precursor's decomposition in the gas and the growth of nuclei are left out, so a ratio of first steps' rates isn't a film's selectivity. This method's transition states missed our check against measurements: r²SCAN+rVV10 put 18 of 19, mostly of small molecules on silicon and metals, lower against the gas than experiments do, and was off by 0.38 eV on average (76% of their mean size, or 3.7 decades in a rate at 250 °C), and rev-vdW-DF2 by 0.30 eV (59%). A second check judged r²SCAN+rVV10's mean errors by pass marks that we fixed beforehand. Its measurements are mostly of small molecules, and its desorptions mostly of weakly bound ones, near 200 K. The 55 free-energy barriers to desorption from metals were 22% off, mostly too high, which passes, but is no better than guessing one value for all (rev-vdW-DF2 was 30% off, mostly too low, and misses). Without Au and Ag r²SCAN+rVV10's error is 32%, which would miss. The 31 on bare oxides and graphite were 18% off, which passes (rev-vdW-DF2 was 29% off, and misses). The 20 prefactors of desorption were 1.5 decades off, mostly too high, which only just passes, but is no better than guessing one value for all. The 16 free-energy barriers to a first reaction on metals were 26% off, mostly too low, which misses (rev-vdW-DF2 was 26% off, mostly too low, and misses). The 14 free-energy barriers to a layer's decomposition on metals were 51% off, mostly too high, which misses, and is no better than guessing one value for all (rev-vdW-DF2 was 50% off, and misses). The worst was four times too high, in a perfect layer that left its fragments no free site, and 3 more layers gave no value. The 10 chances that a precursor reacts at a collision were 4.2 decades off, too high in 8, which misses, and is no better than guessing one value for all (rev-vdW-DF2 was 4.0 decades off, too high in 8, and misses). About half of those references are our estimates from the dose that saturates a face, whereas the calculation is for its best site. The 12 chances that H₂ or CH₄ reacts at a collision with a metal were 1.6 decades off, too high in 12, which passes (rev-vdW-DF2 was 1.0 decades off, too high in 10, and passes). The 43 full layers' densities were 27% off, which misses. On metals the outcome was right for 42 of 43 molecules that react on heating, and 18 of 27 that leave whole, which misses. Another 5 of its slowest cases hadn't ended. No rate was checked for a precursor of Mo, Ru or Hf, on a native oxide, or for any precursor on a layer. The Si₃N₄ slab isn't in its lowest form. The values here count from the slab as it was prepared, unless they say otherwise.", "definitions": "Energies are electronic ones, in eV, with no zero-point term. A binding energy, a top and a reaction energy count from the surface and the molecule apart, and are negative where they lie lower. A reaction's top is its highest saddle, or what stands in for one, and its products may lie higher still. Its barrier is that top above the whole molecule's bound state, as it's given. No barrier was searched between that state and the gas or a path's start, so the desorption barrier is taken as the binding's size. A reaction's values are those of the site where its path was followed, and its product may lie lower at another. A table of the fastest reaction's rates takes each method's own fastest at each temperature. But on a layer each reaction's way in from the gas was followed too, and gives the top where it's the harder step. A layer's loss counts from the intact layer, with any co-reactant apart. It's that of one of the better-held molecules, so a weaker one may go sooner, and the last ones later. A method that has no value for it is given r²SCAN+rVV10's in the fates. Those and the uptakes are a freshly dosed layer's, before any co-reactant. A star marks what is bound to the surface, and ·H a molecule or ligand that has taken up a hydrogen.", "rates": {"about": "Rates are by transition-state theory, from each named method's energies on r²SCAN+rVV10's structures, with a value for each temperature. The spread is the range of the methods' logarithms. rev-vdW-DF2 and optB88-vdW are close kin, so their agreement shows little. Gases are ideal, with their translation, rigid rotation, symmetry number and spin. Calculated vibrations are r²SCAN+rVV10's harmonic ones, of the whole molecule and of the surface's light atoms that it engages. A small imaginary one counts as real, and any under 50 cm⁻¹ is raised to that. Estimated vibrations come from a rule of ours, which turns a gas's rigid motions into soft vibrations and is fitted to calculated ones, so their prefactors are only typical ones. On 919 calculated states, most of them outside that fit, it misses the free energy's thermal part by 12% on average (about 13-fold in a rate at 280 °C), and by far more with bulky ligands, so it's shifted to match a like calculated state where there is one. For a bulky precursor that is bonded or reacting on an insulator's layer, that shift instead comes from fits of ours to how tightly its structure is held, made on about 4,000 calculated states. With each face left out in turn, they miss those states' thermal part by 5% on average (about threefold in a rate at 250 °C). They're less sure in the most crowded states, and at a top that is no saddle. On a conductor's layer the same fits are used, and are less sure, since they were made on insulators. They're corrected there by half of their mean miss on the clean face, for that precursor or else for others. Every site is taken to cover 0.2 nm², to match the calculated one, to ignore its neighbours and to trap each molecule that strikes it while it's empty. Desorption follows from that by detailed balance. “At once” marks a constant over kT/h, about 10¹³ s⁻¹, where this theory fails and no spread is given. A reaction's rate is how fast an unreacted site is converted for good, if that were its only reaction. A product can fall back until its by-product leaves, or until a further step uses it up, which is assumed to take a second. Only the time that a site spends unreacted is counted, so a rate can exceed that step's. An H atom that splits off an arriving molecule on a metal is assumed not to return. The rate includes the wait for a molecule, so it can't exceed the collisions, and methods that all reach that limit may still differ on the barrier. Tunnelling, other conformers and a weakly bound molecule's free gliding are left out, so the spread isn't the whole error. These are single steps on an ideal face, and not rates of growth.", "celsius": [150, 250, 350], "pressures_Pa": {"precursor": 10, "inhibitor": 100}}, "surfaces": {"Ru(0001)": {"is": "bare Ru(0001)", "work_function_eV": {"r²SCAN+rVV10": 5.15}}, "Si₃N₄": {"is": "amorphous Si₃N₄ with 4.3 NH₂ and 4.3 NH per nm²", "note": "This is one patch of 1.2 nm² of one glass, whose sites differ from each other and from other patches'. Its top has tetrahedra that share an edge, which may be unusually reactive.", "slab's_band_edges_from_the_vacuum_eV": {"r²SCAN+rVV10": {"highest_filled": -4.53, "lowest_empty": -0.76}, "HSE06-D3(BJ)": {"highest_filled": -5.15, "lowest_empty": -0.75}}}}, "precursor_on_the_clean_surfaces": {"Ru(0001)": {"cell": "1.01 nm², 64 atoms before the gas, 3×3 k-points and 510 eV", "doubts": ["Some of these results are doubtful; see the notes after them."], "whole_molecule": {"held_by": "3 bonds between its Ru and the face's Ru and 5 bonds between its C and the face's Ru", "shortest_distances_Å": {"its Ru to the face's Ru": 2.56, "its C to the face's Ru": 2.14}, "its_most_stretched_bond": "Ru–C, by 114%", "bader_charge_of_the_bound_molecule_e": -0.38, "binding_energy_eV": {"r²SCAN+rVV10": -3.15, "rev-vdW-DF2": -2.7, "optB88-vdW": -2.62, "spread": "0.53 eV (17%)"}, "vibrations": "calculated", "desorption": {"log10_prefactor_per_second_at_250_C": 18.1, "log10_rate_constant_per_second": {"r²SCAN+rVV10": [-20.3, -13.0, -8.0], "rev-vdW-DF2": [-15.0, -8.6, -4.3], "optB88-vdW": [-14.0, -7.9, -3.7], "spread": [6.3, 5.1, 4.3]}}}, "fastest_reaction_by_r²SCAN+rVV10_at_250_C": {"equation": "Ru(EtCp)₂ → C₁₄H₁₇Ru* + H*, by C–H scission", "doubts": ["Its top is the highest structure on the lowest way through all that DFT's search calculated, and may be no true saddle.", "Some of these results are doubtful; see the notes after them."], "sort": "scission of one of its C–H bonds", "lengths_at_its_top_Å": {"C–H, parting": 1.44}, "bader_charge_of_the_gas's_atoms_at_its_end_e": -0.59, "reaction_energy_eV": {"r²SCAN+rVV10": -3.94, "rev-vdW-DF2": -3.44, "optB88-vdW": -3.31, "spread": "0.63 eV (16%)"}, "vibrations": "calculated", "log10_prefactor_per_second_at_250_C": 13.0, "notes_on_the_results": {"doubts": ["An approximate top stands in for its transition state, so its rate is rough.", "On its path the molecule comes near its periodic image, so the values include that contact."]}}, "other_reactions": [{"equation": "Ru(EtCp)₂ → Ru(EtCp)* + EtCp*", "no_result": "DFT followed it, but its top, its product or its rate was unsound, so its values are left out. As calculated it wasn't clearly faster than those that are given, though it might be."}], "notes_on_the_results": {"doubts": ["The bound molecule comes within 2.3 Å of its periodic image, so its energy includes that contact.", "The bound molecule has a bond far longer than in the gas (Ru–C, by 114%), so it's only loosely called whole. Its binding, and the barriers that count from it, are those of a molecule that has already opened or partly come apart."]}}, "Si₃N₄": {"cell": "1.16 nm², 105 atoms before the gas, 1×1 k-points and 510 eV", "doubts": ["Some of these results are doubtful; see the notes after them."], "whole_molecule": {"held_by": "no bond or hydrogen bond, going by distances", "shortest_distances_Å": {"its H to the face's Si": 2.65}, "bader_charge_of_the_bound_molecule_e": -0.01, "binding_energy_eV": {"r²SCAN+rVV10": -0.91, "rev-vdW-DF2": -0.8, "optB88-vdW": -1.08, "HSE06-D3(BJ)": -1.05, "ωB97M-V": -1.04, "spread": "0.28 eV (31%)"}, "vibrations": "calculated", "desorption": {"log10_prefactor_per_second_at_250_C": 17.6, "log10_rate_constant_per_second": {"r²SCAN+rVV10": [8.0, 9.8, 11.0], "rev-vdW-DF2": [9.3, 10.9, 12.0], "optB88-vdW": [6.0, 8.2, 9.7], "HSE06-D3(BJ)": [6.3, 8.5, 9.9], "ωB97M-V": [6.5, 8.6, 10.0], "spread": [3.3, 2.7, 2.3]}}}, "fastest_reaction_by_r²SCAN+rVV10_at_250_C": {"equation": "N–H* + Ru(EtCp)₂ → N–Ru(EtCp)* + EtCpH", "doubts": ["Some of these results are doubtful; see the notes after them."], "sort": "exchange of its EtCp with the face's N–H", "lengths_at_its_top_Å": {"N–H, parting": 1.43, "H–C, forming": 1.29, "Ru–N, forming": 2.11}, "reaction_energy_with_the_by_product_in_the_gas_eV": {"r²SCAN+rVV10": 1.74, "rev-vdW-DF2": 1.67, "optB88-vdW": 1.47, "HSE06-D3(BJ)": 1.69, "ωB97M-V": 1.82, "spread": "0.35 eV (20%)"}, "desorption_barrier_of_the_by_product_eV": {"r²SCAN+rVV10": 0.66, "rev-vdW-DF2": 0.56, "optB88-vdW": 0.74, "HSE06-D3(BJ)": 0.54, "ωB97M-V": 0.48, "spread": "0.26 eV (39%)"}, "vibrations": "calculated", "log10_prefactor_per_second_at_250_C": 12.3, "notes_on_the_results": {"doubts": ["A stretch of its way has no located saddle, and a higher one may lie there.", "A path with a saddle 0.18 eV lower was passed over, for its poorer product or its other stages."]}}, "notes_on_the_results": {"doubts": ["The bound molecule comes within 2.7 Å of its periodic image, so its energy includes that contact."]}}}, "inhibitor_on_the_clean_surfaces": {"Ru(0001)": {"cell": "1.01 nm², 64 atoms before the gas, 3×3 k-points and 510 eV", "whole_molecule": "No adsorbed state in which it stays whole is given.", "fastest_reaction_by_r²SCAN+rVV10_at_250_C": {"equation": "SiH₃(nBu) → SiH₂(nBu)* + H*", "doubts": ["Some of these results are doubtful; see the notes after them."], "sort": "scission of its Si–H bond", "bader_charge_of_the_gas's_atoms_at_its_end_e": 0.16, "reaction_energy_eV": {"r²SCAN+rVV10": -4.11, "rev-vdW-DF2": -3.54, "optB88-vdW": -3.3, "spread": "0.81 eV (20%)"}, "vibrations": "calculated", "notes_on_the_results": {"doubts": ["No barrier was found on the path to its product, so its rate is an upper limit."]}}, "other_reactions": [{"equation": "SiH₃(nBu) → C₄H₁₁Si* + H*, by C–H scission", "r²SCAN+rVV10": {"reaction_energy_eV": -2.97}}], "notes_on_the_results": {"doubts": ["No bound state of the whole molecule was found, as the poses that DFT relaxed reacted."]}}, "Si₃N₄": {"cell": "1.16 nm², 105 atoms before the gas, 1×1 k-points and 510 eV", "whole_molecule": {"held_by": "no bond or hydrogen bond, going by distances", "shortest_distances_Å": {"its Si to the face's N": 3.16}, "bader_charge_of_the_bound_molecule_e": -0.03, "binding_energy_eV": {"r²SCAN+rVV10": -0.66, "rev-vdW-DF2": -0.6, "optB88-vdW": -0.81, "HSE06-D3(BJ)": -0.81, "ωB97M-V": -0.77, "spread": "0.21 eV (32%)"}, "vibrations": "calculated", "desorption": {"log10_prefactor_per_second_at_250_C": 17.4, "log10_rate_constant_per_second": {"r²SCAN+rVV10": [10.8, 12.1, 12.9], "rev-vdW-DF2": [11.5, 12.6, "at once"], "optB88-vdW": [9.0, 10.6, 11.7], "HSE06-D3(BJ)": [9.0, 10.6, 11.7], "ωB97M-V": [9.5, 11.0, 12.0], "spread": [2.5, 2.0, null]}}}, "fastest_reaction_by_r²SCAN+rVV10_at_250_C": {"equation": "N–H* + SiH₃(nBu) → N–SiH₂(nBu)* + H₂", "sort": "exchange of its H with the face's N–H", "lengths_at_its_top_Å": {"N–H, parting": 1.21, "Si–H, parting": 1.87, "H–H, forming": 1.17, "Si–N, forming": 1.85}, "reaction_energy_with_the_by_product_in_the_gas_eV": {"r²SCAN+rVV10": -0.86, "rev-vdW-DF2": -0.82, "optB88-vdW": -1.02, "HSE06-D3(BJ)": -0.96, "ωB97M-V": -0.95, "spread": "0.20 eV (23%)"}, "desorption_barrier_of_the_by_product_eV": {"r²SCAN+rVV10": 0.07, "rev-vdW-DF2": 0.06, "optB88-vdW": 0.08, "HSE06-D3(BJ)": 0.08, "ωB97M-V": 0.08, "spread": "0.02 eV"}, "vibrations": "calculated", "log10_prefactor_per_second_at_250_C": 11.6}}}, "inhibitor_layers": {"Ru(0001)": {"form": "a layer of SiC₄H₁₀ from SiH₃(nBu), held by Si–Ru bonds (SiH₃(nBu) → SiC₄H₁₀* + H₂)", "molecules_in_the_cell": 10, "molecules_per_nm2": 6.3, "height_Å": 7.8, "bonds_to_the_face": {"Si–Ru": {"for_each_molecule": 3.0, "mean_Å": 2.36}}, "share_of_the_face_hidden_from_above": 1.0, "widest_opening_from_above_Å": 0.0, "widest_opening_with_one_missing_Å": 0.6, "energy_of_adding_the_first_eV": {"r²SCAN+rVV10": -2.83, "rev-vdW-DF2": -2.51, "optB88-vdW": -2.39, "spread": "0.44 eV (16%)"}, "loss_by_heat": {"equation": "SiC₄H₁₀* + SiC₄H₉* + H* → Si₂C₄H₁₁* + C₄H₉*", "doubts": ["Some of these results are doubtful; see the notes after them."], "reaction_energy_eV": {"r²SCAN+rVV10": 2.08, "rev-vdW-DF2": 1.89, "optB88-vdW": 1.96, "spread": "0.19 eV (9%)"}, "vibrations": "calculated and estimated", "log10_rate_of_crossing_its_top_per_molecule_per_second": {"r²SCAN+rVV10": [-16.7, -10.9, -7.0], "rev-vdW-DF2": [-13.9, -8.7, -5.1], "optB88-vdW": [-14.7, -9.4, -5.7], "spread": [2.8, 2.2, 1.9]}, "notes_on_the_results": {"doubts": ["By r²SCAN+rVV10 at 250 °C its product mostly falls back, so its rate of crossing is an upper limit on its decomposing by this path.", "In SiC₄H₁₀* + SiC₄H₉* + H* → Si₂C₄H₁₁* + C₄H₉* nothing was followed to the gas. Its products lie where the path ended, which may be far above their lowest places. So the molecule may decompose nearly as fast as it crosses that top."]}}}, "Si₃N₄": {"no_layer": "No layer was built, since by r²SCAN+rVV10 the whole molecule leaves within a second even at 100 °C, and no reaction that was found would leave a lasting product within an hour at 1 kPa and up to 400 °C."}}, "precursor_on_a_full_layer": {"Ru(0001)": {"cell": "1.57 nm², with 250 atoms in the slab and its layer, 2×2 k-points and a cutoff of 510 eV", "not_searched": ["The clean face's reaction Ru(EtCp)₂ → Ru(EtCp)* + EtCp* wasn't searched here."], "whole_molecule": {"held_by": "no bond or hydrogen bond, going by distances", "shortest_distances_Å": {"its H to an inhibitor's H": 2.1}, "height_of_its_Ru_above_the_undisturbed_layer's_highest_heavy_atom_Å": 3.7, "bader_charge_of_the_bound_molecule_e": 0.01, "binding_energy_eV": {"r²SCAN+rVV10": -0.69, "rev-vdW-DF2": -0.62, "optB88-vdW": -0.91, "spread": "0.29 eV (42%)"}, "vibrations": "estimated", "desorption": {"log10_prefactor_per_second_at_250_C": 18.2, "log10_rate_constant_per_second": {"r²SCAN+rVV10": [11.4, 12.7, "at once"], "rev-vdW-DF2": [12.2, "at once", "at once"], "optB88-vdW": [8.8, 10.6, 11.8], "spread": [3.4, null, null]}}}, "notes_on_the_results": {"doubts": ["The search met a form of the layer that lies 0.47 eV below the one that it was given, and its energies count from that."]}}}, "precursor_on_a_layer_with_one_molecule_missing": {"Ru(0001)": {"cell": "1.57 nm², with 235 atoms in the slab and its layer, 2×2 k-points and a cutoff of 510 eV", "not_searched": ["The clean face's reaction Ru(EtCp)₂ → Ru(EtCp)* + EtCp* wasn't searched here."], "whole_molecule": {"held_by": "no bond or hydrogen bond, going by distances", "shortest_distances_Å": {"its H to an inhibitor's H": 2.25}, "height_of_its_Ru_above_the_undisturbed_layer's_highest_heavy_atom_Å": 2.9, "bader_charge_of_the_bound_molecule_e": 0.01, "binding_energy_eV": {"r²SCAN+rVV10": -0.64, "rev-vdW-DF2": -0.59, "optB88-vdW": -0.87, "spread": "0.28 eV (44%)"}, "vibrations": "estimated", "desorption": {"log10_rate_constant_per_second": {"r²SCAN+rVV10": [11.9, "at once", "at once"], "rev-vdW-DF2": [12.5, "at once", "at once"], "optB88-vdW": [9.2, 11.0, 12.1], "spread": [3.3, null, null]}}}, "notes_on_the_results": {"doubts": ["The search met a form of the layer that lies 0.75 eV below the one that it was given, and its energies count from that."]}}}, "comparison": {"about": "These are calculated steps on ideal slabs, and no forecast of whether or where a film grows, even where the methods agree. A rule that we built on such steps called 22 of 50 published cases of selective deposition rightly (44%), where always saying “no selectivity” gets 25. What follows comes from the same states as the rates above. The precursor's uptake is how often an empty site gains it for at least a second. Where the bound molecule stays that long, every collision is assumed to count, less any that a calculated saddle before that state turns back. Otherwise it's the collisions times the chance of its likeliest reaction that leaves its central atom there. It has a range where a product can fall back or carry that atom off, or where the whole molecule, if it ignored its neighbours, would fill most sites but leaves within a second, as the further step that uses that state up takes a second or no time. Where r²SCAN+rVV10 has a by-product leave within that second, its calculated exit is the further step, and gives no range. By our own criterion the inhibitor stays where a lone molecule takes the layer's form within 100 s at 100 Pa, and then can't return to the gas within a second. A form that loses an H to a metal, or an acidic one to a bare metallic nitride's N or a metal's adsorbed O (whose hop to the metal is assumed), stays instead unless it's over 0.2 eV uphill in free energy, with that H adsorbed or gone as H₂ at 0.1 Pa, and always where we lack the H's energy. The layer is then taken to be complete, unless heat removes one of its molecules, or takes one over the top of a scission on a metal (other than a β hydrogen's), within a second, which may only thin it, and the precursor then has no rate. Nor has it where a form that wouldn't last crosses such a top, or loses one of two fragments other than H, sooner than it returns to the gas. Otherwise, where no form stays the surface is taken to be clean, though a few molecules may still break there, and where only another form does, whose layer wasn't calculated, the precursor has no rate. A layer is full by our own cut-off on what a further molecule gains, and a missing molecule's site is as it was before the inhibitor came. Further bonds, cross-links and reactions of a molecule's leftover ligands are left out, and only a few sorts of loss were searched. A form that has given off a by-product is assumed not to return, though on a hydroxylated oxide it might, by taking a neighbouring OH's proton.", "the_inhibitor's_fate": {"Ru(0001)": {"r²SCAN+rVV10": ["stays", "stays", "stays"], "rev-vdW-DF2": ["stays", "stays", "stays"], "optB88-vdW": ["stays", "stays", "stays"]}, "Si₃N₄": {"r²SCAN+rVV10": ["reacts too slowly to stay", "reacts too slowly to stay", "reacts too slowly to stay"], "rev-vdW-DF2": ["reacts too slowly to stay", "reacts too slowly to stay", "reacts too slowly to stay"], "optB88-vdW": ["reacts too slowly to stay", "reacts too slowly to stay", "reacts too slowly to stay"], "HSE06-D3(BJ)": ["reacts too slowly to stay", "reacts too slowly to stay", "reacts too slowly to stay"], "ωB97M-V": ["reacts too slowly to stay", "reacts too slowly to stay", "reacts too slowly to stay"]}}, "log10_of_the_precursor's_uptake_on_Ru(0001)_over_that_on_Si₃N₄": {"without the inhibitor": {"r²SCAN+rVV10": [24.2, 20.6, 18.1], "rev-vdW-DF2": [24.3, 20.7, 18.2], "optB88-vdW": [20.4, 17.5, 15.5], "spread": [3.9, 3.2, 2.7]}}, "at_250_C": {"the inhibitor": "By r²SCAN+rVV10, on Ru(0001) the inhibitor stays, and on Si₃N₄ it reacts too slowly to stay. On Ru(0001) each of its molecules keeps a reactive group on its Si, whose further reactions are left out. On Ru(0001) no rate is given for the layer's loss by H₂. The film's own surface is like Ru(0001), so in this model further doses of the inhibitor would fare on the film as they do there.", "without the inhibitor": "By r²SCAN+rVV10, on Ru(0001) the precursor binds by 3.2 eV and stays, and is assumed to be taken up at every collision, which is an upper limit, as any barrier on its way in is left out. On Ru(0001) its bound state already has a bond far longer than in the gas, and so is partly reacted. On Si₃N₄ the precursor is taken up by reacting (N–H* + Ru(EtCp)₂ → N–Ru(EtCp)* + EtCpH), at under 10^-10 s⁻¹. On Si₃N₄ part of that reaction's way has no calculated top, so the rate may be too high. On Si₃N₄ that reaction may have an easier way than the one that is given, so the rate may be too low. Its calculated uptake is at least tenfold faster on Ru(0001) by all 3 methods."}}, "run_times": {"about": "Measured hours of all the calculations that this pair draws on, most of which other records share. A card is a GPU.", "programs": ["dft", "dft", "PET-MAD-S 1.6.0", "simple-dftd3 1.7"], "r²SCAN+rVV10": {"core_hours": 1545.77, "card_hours": 0.31}, "rev-vdW-DF2": {"core_hours": 166.85}, "optB88-vdW": {"core_hours": 142.7}, "HSE06-D3(BJ)": {"core_hours": 11.38, "card_hours": 0.03}, "ωB97M-V": {"core_hours": 23.04, "card_hours": 0.05}, "searches, and other runs": {"core_hours": 700.54, "card_hours": 0.16}}}